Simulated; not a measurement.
{"material": "Mo(110) on MgSiN₂(100) (β-NaFeO₂ structure)", "family": "metal films on covalent crystals", "design": {"metal": "Mo(110)", "substrate": "MgSiN2(100)"}, "interface": "Mo(110) on MgSiN₂(100) (β-NaFeO₂ structure)", "metal_structure": "bcc", "model": "A clean film on a clean face, at 0 K. It is strained to a common cell with at least six of its atoms to a layer, and never to a smaller one or a multiple of that, even where the two lattices match, so it usually meets the face at many different sites. The work of adhesion is the work to part them, or twice the metal's surface energy if that is less. The contact angle follows from it by the Young–Dupré equation.", "method": "r²SCAN+rVV10 with PAW at 450 eV, in the DFT code. The learned potential PET-MAD searched for the face's reconstruction and the film's placing, and DFT relaxed the lowest that it found, with the ceramic's lower half held and the film's outer layers rigid. There is no dipole correction. Each material's crystal and surface energy, and an insulator's band edges, were calculated once beforehand, and aren't among this design's timed runs.", "check_against_measurements": {"summary": "This method failed its check. The work of adhesion was compared with published wetting, mostly read at second hand. Nearly all is of liquid drops, whose works were divided by 0.78, the median ratio of the liquids' measured tensions to the calculated surface energies. On 27 pairs, changes were 0.65 J/m² off, where 0.45 was allowed and predicting none gives 0.61, and the values were 0.7 J/m² too high on average, perhaps because the measured faces were oxidised. Changes of metal on one crystal were 0.44 off, against 0.70, and changes of crystal 0.92, against 0.36. The angle was not scored, and the height and the barrier are unchecked. Only six of the listed crystals were compared, and no film of Sb, Bi or a compound.", "properties": {}}, "work_of_adhesion_J_per_m2": 2.54, "work_to_part_J_per_m2": 2.54, "work_to_part_before_sides_relax_J_per_m2": 3.78, "work_to_part_by_PET_MAD_J_per_m2": 2.05, "given_back_as_sides_relax_J_per_m2": {"film": 0.25, "ceramic": 0.99}, "contact_angle_degrees": 104, "metal_surface_energy_J_per_m2": 3.37, "ceramic_surface_energy_mean_of_both_faces_J_per_m2": 2.28, "first_layer_above_highest_ceramic_atom_angstrom": 1.9, "first_layer_to_nearest_ceramic_atom": {"Mo–N": {"least_angstrom": 2.23, "mean_angstrom": 2.62, "film_atoms": 9, "film_atoms_near_the_least": 6, "near_means_within_angstrom": 0.35}, "Mo–Mg": {"least_angstrom": 2.6, "mean_angstrom": 3.07, "film_atoms": 9, "film_atoms_near_the_least": 4, "near_means_within_angstrom": 0.35}, "Mo–Si": {"least_angstrom": 2.47, "mean_angstrom": 3.08, "film_atoms": 9, "film_atoms_near_the_least": 3, "near_means_within_angstrom": 0.35}}, "in_the_top_angstrom_of_a_cell_of_the_bare_face": "3 N, 2 Mg and 2 Si", "area_angstrom2": 64.2, "film_principal_strains": [0.0559, -0.0337], "angle_as_laid_between_film_shortest_in_plane_bond_and_face_shortest_repeat_degrees": 14.5, "k_mesh": [3, 3, 1], "electron_barrier_with_HSE06_edges_eV": 2.84, "ceramic_HSE06_gap_on_its_mesh_eV": 5.58, "barrier_range_over_the_middle_atoms_eV": 0.64, "barrier_definition": "The bulk's HSE06 conduction edge, lined up on the electrostatic potential at the slab's middle atoms, less the slab's r²SCAN+rVV10 Fermi level. The range is the span of those atoms' line-ups. That span is between single sites of a thin, relaxed slab, and isn't the mean's error. In 173 test designs the innermost atoms alone moved the mean by at most about 0.25 eV.", "bulk_HSE06_and_r2SCAN_edges_seconds_on_16_CPUs": 57, "crystals": ["MgSiN₂ is indexed in Pna21, with a = 5.263 Å, b = 6.444 Å, c = 4.979 Å, as DFT relaxed it. It started from the Materials Project's entry mp-3677, which PET-MAD relaxed first."], "structure_relaxed_by_PET_MAD": {"cell_angstrom": [[-6.444, 4.979, 0.0], [-6.444, -4.979, 0.0], [0.0, 0.0, 28.632]], "elements": ["N", "N", "Mg", "Mg", "Si", "Si", "N", "N", "N", "N", "Si", "Si", "Mg", "Mg", "N", "N", "N", "N", "Mg", "Mg", "Si", "Si", "N", "N", "N", "N", "Si", "Si", "Mg", "Mg", "N", "N", "N", "N", "Mg", "Mg", "Si", "Si", "N", "N", "N", "N", "Si", "Si", "Mg", "Mg", "N", "N", "N", "N", "Mg", "Mg", "Si", "Si", "N", "N", "N", "N", "Si", "Si", "Mg", "Mg", "N", "N", "Mo", "Mo", "Mo", "Mo", "Mo", "Mo", "Mo", "Mo", "Mo", "Mo", "Mo", "Mo", "Mo", "Mo", "Mo", "Mo", "Mo", "Mo", "Mo", "Mo", "Mo", "Mo", "Mo", "Mo", "Mo", "Mo", "Mo", "Mo", "Mo", "Mo", "Mo", "Mo", "Mo", "Mo", "Mo", "Mo"], "positions_angstrom": [[-11.943, -0.466, 5.5], [-5.499, -0.466, 5.5], [-5.625, 2.503, 5.537], [-5.625, -2.476, 5.537], [-8.925, -2.378, 6.056], [-8.925, 2.601, 6.056], [-9.052, -0.76, 5.852], [-2.608, -0.76, 5.852], [-3.867, 1.714, 6.28], [-10.311, 1.714, 6.28], [-4.124, -0.045, 6.349], [-10.567, -0.045, 6.349], [-7.215, -0.059, 6.391], [-0.771, -0.059, 6.391], [-7.428, -2.954, 6.592], [-7.428, 2.024, 6.592], [-10.654, -0.424, 8.116], [-4.21, -0.424, 8.116], [-4.063, 2.438, 8.281], [-4.063, -2.541, 8.281], [-7.239, -2.474, 8.318], [-7.239, 2.505, 8.318], [-7.064, -0.756, 8.411], [-7.064, 4.223, 8.411], [-5.841, 1.727, 8.925], [-5.841, -3.252, 8.925], [-5.635, 0.001, 9.025], [-12.079, 0.001, 9.025], [-8.874, -0.06, 9.099], [-2.43, -0.06, 9.099], [-8.664, -2.935, 9.228], [-8.664, 2.043, 9.228], [-11.892, -0.43, 10.727], [-5.448, -0.46, 10.7], [-5.653, 2.45, 10.854], [-5.666, -2.566, 10.89], [-8.872, -2.499, 10.931], [-8.854, 2.494, 10.948], [-9.051, -0.765, 11.038], [-2.593, -0.757, 11.063], [-3.862, 1.736, 11.571], [-10.268, 1.737, 11.607], [-4.051, 0.0, 11.623], [-10.474, 0.008, 11.642], [-7.227, -0.062, 11.662], [-0.773, -0.083, 11.742], [-7.488, -2.987, 11.904], [-7.417, 2.054, 11.919], [-10.667, -0.466, 13.328], [-4.278, -0.448, 13.286], [-4.016, 2.398, 13.557], [-4.058, -2.536, 13.618], [-7.324, -2.53, 13.598], [-7.246, 2.486, 13.62], [-7.105, -0.797, 13.565], [-7.01, 4.194, 13.748], [-5.89, 1.668, 14.404], [-5.877, -3.258, 14.208], [-5.679, -0.1, 14.296], [-12.014, 0.014, 14.317], [-8.874, -0.004, 14.189], [-2.482, -0.167, 14.226], [-8.684, -2.978, 14.659], [-8.647, 2.052, 14.572], [-13.809, 6.224, 16.311], [-11.561, 4.423, 16.662], [-11.139, 7.22, 16.421], [-9.423, 2.92, 16.518], [-8.741, 5.755, 16.635], [-14.6, 3.368, 16.475], [-6.7, 4.076, 16.53], [-12.272, 1.802, 16.408], [-16.71, 5.031, 16.64], [-15.198, 5.659, 18.671], [-13.064, 3.98, 18.672], [-12.336, 6.773, 18.619], [-10.881, 2.31, 18.703], [-10.176, 5.128, 18.725], [-9.464, 7.876, 18.676], [-8.043, 3.426, 18.672], [-7.314, 6.226, 18.694], [-5.193, 4.535, 18.658], [-13.773, 6.204, 20.909], [-11.625, 4.544, 20.909], [-10.909, 7.31, 20.909], [-9.477, 2.885, 20.909], [-8.761, 5.651, 20.909], [-14.489, 3.438, 20.909], [-6.613, 3.991, 20.909], [-12.341, 1.778, 20.909], [-16.637, 5.097, 20.909], [-15.205, 5.651, 23.132], [-13.057, 3.991, 23.132], [-12.341, 6.757, 23.132], [-10.909, 2.332, 23.132], [-10.193, 5.098, 23.132], [-9.477, 7.863, 23.132], [-8.045, 3.438, 23.132], [-7.329, 6.204, 23.132], [-5.181, 4.544, 23.132]]}, "structure_relaxed_by_DFT": {"cell_angstrom": [[-6.444, 4.979, 0.0], [-6.444, -4.979, 0.0], [0.0, 0.0, 28.632]], "elements": ["N", "N", "Mg", "Mg", "Si", "Si", "N", "N", "N", "N", "Si", "Si", "Mg", "Mg", "N", "N", "N", "N", "Mg", "Mg", "Si", "Si", "N", "N", "N", "N", "Si", "Si", "Mg", "Mg", "N", "N", "N", "N", "Mg", "Mg", "Si", "Si", "N", "N", "N", "N", "Si", "Si", "Mg", "Mg", "N", "N", "N", "N", "Mg", "Mg", "Si", "Si", "N", "N", "N", "N", "Si", "Si", "Mg", "Mg", "N", "N", "Mo", "Mo", "Mo", "Mo", "Mo", "Mo", "Mo", "Mo", "Mo", "Mo", "Mo", "Mo", "Mo", "Mo", "Mo", "Mo", "Mo", "Mo", "Mo", "Mo", "Mo", "Mo", "Mo", "Mo", "Mo", "Mo", "Mo", "Mo", "Mo", "Mo", "Mo", "Mo", "Mo", "Mo", "Mo", "Mo"], "positions_angstrom": [[-11.943, -0.466, 5.5], [-5.499, -0.466, 5.5], [-5.625, 2.503, 5.537], [-5.625, -2.476, 5.537], [-8.925, -2.378, 6.056], [-8.925, 2.601, 6.056], [-9.052, -0.76, 5.852], [-2.608, -0.76, 5.852], [-3.867, 1.714, 6.28], [-10.311, 1.714, 6.28], [-4.124, -0.045, 6.349], [-10.567, -0.045, 6.349], [-7.215, -0.059, 6.391], [-0.771, -0.059, 6.391], [-7.428, -2.954, 6.592], [-7.428, 2.024, 6.592], [-10.654, -0.424, 8.116], [-4.21, -0.424, 8.116], [-4.063, 2.438, 8.281], [-4.063, -2.541, 8.281], [-7.239, -2.474, 8.318], [-7.239, 2.505, 8.318], [-7.064, -0.756, 8.411], [-7.064, 4.223, 8.411], [-5.841, 1.727, 8.925], [-5.841, -3.252, 8.925], [-5.635, 0.001, 9.025], [-12.079, 0.001, 9.025], [-8.874, -0.06, 9.099], [-2.43, -0.06, 9.099], [-8.664, -2.935, 9.228], [-8.664, 2.043, 9.228], [-11.89, -0.435, 10.718], [-5.444, -0.457, 10.699], [-5.647, 2.447, 10.862], [-5.658, -2.558, 10.887], [-8.863, -2.494, 10.929], [-8.846, 2.495, 10.944], [-9.043, -0.76, 11.029], [-2.583, -0.754, 11.051], [-3.849, 1.737, 11.567], [-10.266, 1.736, 11.587], [-4.039, -0.0, 11.623], [-10.47, 0.005, 11.635], [-7.221, -0.058, 11.694], [-0.762, -0.076, 11.76], [-7.473, -2.976, 11.888], [-7.418, 2.051, 11.909], [-10.672, -0.481, 13.299], [-4.261, -0.467, 13.269], [-4.006, 2.409, 13.574], [-4.05, -2.536, 13.598], [-7.303, -2.519, 13.591], [-7.232, 2.479, 13.621], [-7.092, -0.787, 13.593], [-6.998, 4.185, 13.744], [-5.855, 1.677, 14.349], [-5.865, -3.269, 14.176], [-5.639, -0.09, 14.31], [-11.995, 0.006, 14.334], [-8.893, -0.007, 14.205], [-2.464, -0.163, 14.215], [-8.656, -2.982, 14.634], [-8.643, 2.055, 14.562], [-13.828, 6.177, 16.376], [-11.59, 4.361, 16.674], [-11.182, 7.233, 16.506], [-9.419, 2.881, 16.521], [-8.805, 5.757, 16.634], [-14.624, 3.328, 16.484], [-6.739, 4.088, 16.538], [-12.284, 1.778, 16.406], [-16.737, 4.988, 16.664], [-15.227, 5.607, 18.691], [-13.11, 3.944, 18.693], [-12.382, 6.72, 18.656], [-10.931, 2.284, 18.716], [-10.223, 5.085, 18.749], [-9.522, 7.843, 18.698], [-8.105, 3.403, 18.68], [-7.359, 6.194, 18.694], [-5.242, 4.514, 18.698], [-13.811, 6.175, 20.897], [-11.663, 4.515, 20.897], [-10.947, 7.281, 20.897], [-9.515, 2.856, 20.897], [-8.799, 5.622, 20.897], [-14.527, 3.409, 20.897], [-6.651, 3.962, 20.897], [-12.379, 1.749, 20.897], [-16.675, 5.068, 20.897], [-15.243, 5.622, 23.12], [-13.095, 3.962, 23.12], [-12.379, 6.728, 23.12], [-10.947, 2.302, 23.12], [-10.231, 5.068, 23.12], [-9.515, 7.834, 23.12], [-8.083, 3.409, 23.12], [-7.367, 6.175, 23.12], [-5.219, 4.515, 23.12]]}, "run_times": ["search of a film's placings with PET-MAD (100 atoms): 77 s on 16 vCPUs (AMD EPYC).", "r²SCAN+rVV10 relaxation of a slab, 5 runs (36 to 100 atoms): 60 to 640 s each on 16 vCPUs (Intel Xeon).", "r²SCAN+rVV10 levels of a slab (100 atoms): 47 s on 16 vCPUs (AMD EPYC)."]}